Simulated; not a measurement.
{"formula": "MgAl2GeN4", "space_group": "I-42m", "property": "Seebeck coefficient against doping and temperature", "of": {"carriers": "holes"}, "method": {"name": "Boltzmann equation at a constant relaxation time, on HSE06's bands with spin–orbit coupling, as our own script fitted them to its levels and r²SCAN's", "program": "The DFT code and BoltzTraP2 26.3.1", "known_error": "In our only tests with gaps over 1 eV in r²SCAN, on three oxides and TiCoSb, whose gaps reach 2.2 eV, it fell short of all 14 measured coefficients, typically by a third."}, "notes": ["BoltzTraP2 interpolated the bands from 297 k-points that symmetry leaves distinct, and misses further points near the edges by about 1 meV.", "Each mass is that of one parabolic band with as many holes and the same conductivity or Seebeck coefficient.", "The values without an axis are for grains of all orientations side by side.", "While one sign of carrier conducts, the coefficient depends on how the relaxation time changes with energy, and not on its length. The second set of values has scattering in proportion to the density of states, which in doped crystals missed measurements by more, nearly always falling short, and sometimes had the wrong sign.", "Doping only moves the Fermi level in the static crystal's bands, which is crude at 10²¹ per cm³. Phonon drag and polarons are left out, and whether the crystal can be so doped or so heated isn't calculated.", "The remaining notes are on the crystal's structure and ground state.", "The gap in r²SCAN is typically 20 to 30% too narrow, by our tests."], "caution": "Some of these results are doubtful; see the notes after them.", "structure": {"cell": {"a": 4.501, "c": 8.716}, "sites": [["Mg", "2a", 0, 0, 0], ["Al", "4d", 0, 0.5, 0.25], ["Ge", "2b", 0, 0, 0.5], ["N", "8i", 0.2318, 0.2318, 0.3687]], "relaxed_in": "r²SCAN", "starting_structure": "a calculated one from the Alexandria database"}, "values": {"net_doping_per_cm3": [1e+18, 1e+19, 1e+20, 1e+21], "seebeck_coefficient_microvolt_per_K": {"300 K": [733, 535, 340, 166], "600 K": [833, 635, 437, 245], "900 K": [878, 679, 481, 284]}, "seebeck_coefficient_with_scattering_by_density_of_states_microvolt_per_K": {"300 K": [631, 434, 245, 99], "600 K": [755, 557, 361, 177], "900 K": [825, 626, 429, 238]}, "seebeck_coefficient_by_axis_microvolt_per_K": {"a": {"300 K": [729, 531, 337, 162], "600 K": [828, 630, 432, 240], "900 K": [874, 676, 478, 282]}, "c": {"300 K": [739, 542, 347, 174], "600 K": [842, 644, 446, 253], "900 K": [883, 684, 486, 289]}}, "conductivity_over_relaxation_time_1e18_per_ohm_m_s": {"300 K": [0.016, 0.16, 1.6, 15], "600 K": [0.013, 0.13, 1.3, 13], "900 K": [0.011, 0.11, 1.1, 11]}, "conductivity_over_relaxation_time_by_axis_1e18_per_ohm_m_s": {"a": {"300 K": [0.016, 0.16, 1.6, 15], "600 K": [0.013, 0.13, 1.3, 12], "900 K": [0.01, 0.1, 1.0, 9.8]}, "c": {"300 K": [0.016, 0.16, 1.6, 16], "600 K": [0.015, 0.15, 1.5, 14], "900 K": [0.013, 0.12, 1.2, 12]}}, "fermi_level_below_the_valence_band_top_eV": {"300 K": [-0.14, -0.08, -0.02, 0.06], "600 K": [-0.36, -0.24, -0.12, 0.01], "900 K": [-0.6, -0.43, -0.25, -0.06]}, "conductivity_mass_in_electron_masses": {"300 K": [1.8, 1.8, 1.8, 1.9], "600 K": [2.1, 2.1, 2.1, 2.2], "900 K": [2.6, 2.6, 2.6, 2.7]}, "seebeck_mass_in_electron_masses": {"300 K": [6.4, 6.4, 6.5, 7.1], "600 K": [6.9, 7.0, 7.0, 7.0], "900 K": [6.5, 6.5, 6.5, 6.5]}, "highest_power_factor_over_relaxation_time_1e10_W_per_m_K2_s": {"300 K": 42, "600 K": 76, "900 K": 86}, "doping_at_that_power_factor_per_cm3": {"300 K": 1e+21, "600 K": 1e+21, "900 K": 1e+21}, "seebeck_coefficient_at_that_power_factor_microvolt_per_K": {"300 K": 166, "600 K": 245, "900 K": 284}, "gap_of_these_bands_eV": 4.69}, "ground_state": {"method": "r²SCAN", "program": "dft", "energy_above_hull_meV_per_atom": 38, "magnetic_order": "none"}, "notes_on_the_results": {"notes": ["The bands are r²SCAN's, corrected by a fit to HSE06's own levels at 80 k-points. Near the edges the fit misses a point that is left out of it by about 4 meV, on average.", "The bands have a gap of 4.69 eV, against a gap of 3.94 eV in r²SCAN with spin–orbit coupling.", "Within 0.3 eV of their top, the valence bands have maxima at Γ (one valley, shared by 2 bands) and at Γ (one valley, 0.11 eV lower).", "The highest power factor is sought among the dopings of 10¹⁷ to 10²¹ per cm³ that give the coefficient the carriers' own sign, and leave the Fermi level within 0.5 eV of the gap. At 300, 600 and 900 K it is still rising at one of those limits."]}, "run_times": {"this_property": ["r²SCAN+SOC single point with band energies, 3 runs (8 atoms, 5×5×5 k-mesh): from 10 s (bands at 50 k-points) to 14 s (bands at 174 k-points) on 16 vCPUs (AMD EPYC), summing to 35 s.", "r²SCAN+SOC single point with band energies, 3 runs (8 atoms, 5×5×5 k-mesh): from 8 s (bands at 3 k-points) to 11 s (bands at 18 k-points) on 4 vCPUs (AMD EPYC), summing to 29 s.", "Gaussian-process model of a hybrid's correction to the bands, 4 runs: 2 to 4 s each on 4 vCPUs (AMD EPYC), summing to 11 s.", "HSE06+SOC single point with band energies, 3 runs (8 atoms, 75 k-points, light settings): from 31 s to 37 s (both of those: bands at 20 k-points) on 16 vCPUs (AMD EPYC), summing to 1.7 min.", "BoltzTraP2, band interpolation and Boltzmann transport (8 atoms, 16 bands, 297 irreducible k-points): 30 s on 4 vCPUs (AMD EPYC).", "BoltzTraP2, band interpolation and search for valleys (8 atoms, 16 bands, 297 irreducible k-points): 32 s on 4 vCPUs (AMD EPYC).", "Together these used 43 vCPU-minutes."]}}